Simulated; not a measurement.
{"formula": "ScAl", "space_group": "Pm-3m", "property": "relaxed structure and ground state", "method": {"name": "LDA", "program": "dft", "in_general": "The crystal is relaxed with density functional theory in a plane-wave PAW code, using LDA, the local density approximation, with spin. DFT starts from a learned potential's guess (PET-MAD or PET-OMat) where that lies near the starting structure, and from the starting structure too where the guess goes far. A few collinear magnetic orders are tried wherever a moment survives, and the relaxation keeps the starting symmetry unless such an order lowers it. All this is at 0 K, for perfectly ordered crystals, without zero-point energy, spin–orbit coupling, a Hubbard U or long-range dispersion forces.", "caveats": ["Its PAW files were made for PBE, and in tests two programs' LDA formation energies typically differed by 0.01 eV per atom, and by 0.02 in oxides."]}, "structure": {"cell": {"a": 3.307}, "sites": [["Sc", "1a", 0, 0, 0], ["Al", "1b", 0.5, 0.5, 0.5]], "relaxed_in": "LDA", "starting_structure": "a calculated one from the Materials Project", "before_relaxation": {"space_group": "Pm-3m", "cell": {"a": 3.37}, "sites": [["Sc", "1a", 0, 0, 0], ["Al", "1b", 0.5, 0.5, 0.5]]}}, "values": {"volume_Å3_per_atom": 18.09, "density_g_per_cm3": 3.3, "formation_energy_eV_per_atom": -0.49, "band_gap_eV": 0.0, "magnetic_order": "none"}, "notes_on_the_results": {"notes": ["Relaxed ScAl: space group Pm-3m, 2 atoms in the primitive cell, 18.09 Å³ per atom, 3.30 g/cm³", "Neighbours: Sc has 8 Al at 2.86 Å and 6 Sc at 3.31 Å. Al has 8 Sc at 2.86 Å and 6 Al at 3.31 Å.", "Formation energy: −0.490 eV per atom, from hcp Sc (space group P6_3/mmc) and fcc Al (space group Fm-3m).", "Magnetism: no moments. No lower state came from starting with parallel spins.", "Band gap (LDA): none, so it is a metal. The density of states at the Fermi level, averaged over about 0.1 eV, is 0.37 per eV per atom."]}, "run_times": {"this_calculation": ["LDA single point, 4 runs (2 atoms): from 3 s (256 k-points, spin-polarised) to 3 s (1,458 k-points, spin-polarised, light settings) on 4 vCPUs (AMD EPYC), summing to 12 s.", "LDA relaxation, 2 runs (2 atoms): 5 s (5,488 k-points, 4 steps) and 6 s (2,916 k-points, 5 steps) on 4 vCPUs (AMD EPYC).", "LDA single point with band energies (2 atoms, 1,372 k-points, bands at 204 k-points): 3 s on 4 vCPUs (AMD EPYC).", "Together these used 1.7 vCPU-minutes."]}}